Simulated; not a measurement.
{"formula": "Be(NO3)2·4H2O", "space_group": "I-42d", "property": "relaxed structure and formation energy", "method": {"name": "r²SCAN+rVV10", "program": "dft", "known_error": "On molecular and organic crystals with hydrogen in our tests, none with a Hubbard U, it put 14 formation energies 0.1 eV per atom below their measured enthalpies, and made volumes 5% too small, on average. Its competing phases and elements may have used any of our builds. Put on one zero, their energies agreed within 0.13 meV per atom in nine of ten, but about one magnetic run in fifty ended in another state."}, "notes": ["The hull is built from a list of measured and predicted phases of these elements, in the same method. Most of those were relaxed by a learned potential and then loosely by DFT, which in a few left the potential's cell as it was.", "The formation energy leaves out zero-point energy, which matters with so much hydrogen.", "The cohesive energy is relative to free atoms, and not to free molecules.", "A label such as H1 counts that element's sites, in the structure's order.", "Our list of phases has no other structure of this formula, so none was compared.", "In a crystal of molecules, the gap in r²SCAN+rVV10 was typically 35 to 45% narrower than by G₀W₀ in our tests."], "values": {"formation_energy_eV_per_atom": -1.021, "energy_above_hull_meV_per_atom": 0, "cohesive_energy_eV_per_atom": 3.91, "band_gap_eV": 4.16, "gap_is_direct": false, "least_direct_gap_eV": 4.21, "density_g_per_cm3": 1.7, "volume_Å3_per_atom": 9.53, "magnetic_order": "none", "dimensions_of_bonding": 0, "is_polar": false, "nearest_neighbours_Å": {"H–O": 0.98, "N–O": 1.24, "Be–O": 1.61}, "neighbours": {"N": "3 O (2 at 1.24 and 1 at 1.27 Å)", "H1 and H2": "1 O at 0.98 to 0.99 Å, facing 1 O at 1.70 to 1.71 Å (O–H···O 158 to 170°)", "Be": "4 O at 1.61 Å [BeO₄ tetrahedron, angles 107 to 114°]", "O1 and O3": "1 N at 1.24 to 1.27 Å", "O2": "2 H at 0.98 and 0.99 Å (112° apart) and 1 Be at 1.61 Å"}, "lowest_mixture_of_other_formulas": [{"formula": "(H3O)NO3", "space_group": "Pna2_1", "share_of_atoms": 0.571, "formation_energy_eV_per_atom": -0.743, "structure_is_from": "the Materials Project"}, {"formula": "(H3O)NO3·2H2O", "space_group": "P2_12_12_1", "share_of_atoms": 0.333, "formation_energy_eV_per_atom": -0.889, "structure_is_from": "the Materials Project"}, {"formula": "BeO", "space_group": "P6_3mc", "share_of_atoms": 0.095, "formation_energy_eV_per_atom": -3.022, "structure_is_from": "the Materials Project"}], "energy_above_that_mixture_meV_per_atom": -12}, "measured": ["Measured at an unlisted temperature: a = 11.636 Å and c = 6.252 Å (Divjaković et al., Zeitschrift für Kristallographie 144, 314, 1976; COD 8103649). The relaxed volume is 5.4% smaller. In the measured cell, the relaxed fractional coordinates put every atom but H within 0.11 Å of its measured place, and every H within 0.66 Å. A measured place of H is often rough, above all where it was found with X-rays, which hardly see H and put it too near the atom that it is bonded to.", "Measured: density 1.59 g/cm³ (single crystal, measured density).", "Measured on Be(NO3)2(H2O)4 (phase not stated): formation enthalpy -1936 kJ/mol, or -0.9555 eV/atom.", "Measured on Be(NO3)2(H2O)4 (phase not stated): formation enthalpy -1936 kJ/mol.", "Measured: volume 10.08 Å³/atom (diffraction)."], "structure": {"cell": {"a": 11.51, "c": 6.045}, "sites": [["N", "8d", 0.3063, 0.25, 0.125], ["H", "16e", 0.0166, 0.1401, 0.7343], ["H", "16e", 0.1127, 0.6449, 0.406], ["Be", "4a", 0, 0, 0], ["O", "8d", 0.196, 0.25, 0.125], ["O", "16e", 0.0336, 0.6124, 0.3954], ["O", "16e", 0.1414, 0.1578, 0.5848]], "relaxed_in": "r²SCAN+rVV10", "before_relaxation": {"source": "a calculated one from the Materials Project", "space_group": "I-42d", "cell": {"a": 11.719, "c": 6.298}, "sites": [["N", "8d", 0.3029, 0.25, 0.125], ["H", "16e", 0.0287, 0.1369, 0.7434], ["H", "16e", 0.1046, 0.6402, 0.4215], ["Be", "4a", 0, 0, 0], ["O", "8d", 0.1937, 0.25, 0.125], ["O", "16e", 0.0265, 0.6114, 0.3948], ["O", "16e", 0.1447, 0.1575, 0.594]]}}, "notes_on_the_results": {"notes": ["DFT reaches this structure both by itself and after a learned potential has taken the relaxation's first steps. No distortion of lower symmetry was looked for, except any that an order of spins or orbitals brings, so the crystal may be unstable against one.", "The strongest bonds, judged by their lengths, form separate BeO₄H₈ and NO₃ groups, and the shortest contact between those is H–O at 1.70 Å. Between atoms other than H it is O–O at 2.64 Å.", "The formation energy is relative to N₂ molecules, H₂ molecules, hcp Be and O₂ molecules.", "The relaxed crystal is itself among the listed phases, one from the Materials Project, and the Materials Project or the COD lists a sample in its space group.", "No moments survive from a start with parallel spins.", "The band gap is indirect, from Γ to a point near k = (0, 0, 0.55). The least direct gap lies at a point near k = (0, 0, 0.47). Here k is in the reciprocal axes of the conventional cell."]}, "run_times": {"relaxation_and_ground_state": ["The learned potential PET-MAD, first guess at the structure, which DFT may not use (42 atoms): 21 s on 4 vCPUs (Intel Xeon).", "r²SCAN+rVV10 single point, 2 runs (42 atoms, 24 k-points, spin-polarised): 10 to 11 s each on 16 vCPUs (AMD EPYC).", "r²SCAN+rVV10 relaxation, 3 runs (42 atoms): from 12 s (96 k-points, 2 steps) to 14 s (24 k-points, 8 steps) on 16 vCPUs (AMD EPYC), summing to 39 s.", "r²SCAN+rVV10 single point with band energies, 3 runs (42 atoms, 24 k-points): from 9 s (bands at 15 k-points) to 15 s (bands at 34 k-points) on 16 vCPUs (AMD EPYC), summing to 33 s.", "Together these used 26 vCPU-minutes."]}}